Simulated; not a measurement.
{"formula": "Ti5Mn4Ru", "space_group": "P4/mmm", "property": "magnetic ground state among collinear orders", "method": {"name": "r²SCAN", "program": "dft", "known_error": "On metals of V to Ni other than oxides and halides in our tests, it told rightly whether a magnet has a net moment or is an antiferromagnet in 82 of 96, made strong magnets' net moments 14% too large on average, and gave moments to 13 of 22 that have no magnetic order. Its competing phases and elements may have used any of our builds. Put on one zero, their energies agreed within 0.13 meV per atom in nine of ten, but about one magnetic run in fifty ended in another state."}, "notes": ["The moments are spins alone, and a site's is that within a sphere whose radius is about 0.4 of its atom's shortest bond.", "A label such as Ti1 counts that element's sites, in the structure's order.", "Moments that are too large can reverse the polarisation's sign, as they do in iron.", "In our tests r²SCAN made most magnetic metals' net moments too large, a few by over half. A weak moment can be several times too large, and even a large one may not be real."], "caution": "Some of these results are doubtful; see the notes after them.", "values": {"magnetic_order": "ferrimagnetic", "kind_of_order_is_decided_in_this_method": false, "net_moment_μB_per_formula_unit": 3.5, "magnetisation_T": 0.29, "site_moments_μB": {"Ti1": -0.87, "Ti2": -0.83, "Ti3": -0.49, "Mn1": 2.24, "Mn2": 1.88, "Ru": 0.16}, "spin_polarisation_at_fermi_level_percent": -70, "list_of_orders": [{"order": "the ground state's order (spins opposed in all of the Mn2–Ti2 pairs at 2.60 Å, all of the Mn1–Ti1 pairs at 2.63 Å, none of the Mn1–Mn2 pairs at 3.00 Å and none of the Mn2–Mn2 pairs at 6.11 Å)", "energy_meV_per_magnetic_atom": 0}, {"order": "spins opposed in all of the Mn2–Ti2 pairs at 2.60 Å, all of the Mn1–Ti1 pairs at 2.63 Å, none of the Mn1–Mn2 pairs at 3.00 Å and all of the Mn2–Mn2 pairs at 6.11 Å", "energy_meV_per_magnetic_atom": 3.4}, {"order": "spins opposed in all of the Mn2–Ti2 pairs at 2.60 Å, none of the Mn1–Mn2 pairs at 3.00 Å and all of the Mn2–Mn2 pairs at 6.11 Å (0.8 μB on only 2/3 of the Ti)", "energy_meV_per_magnetic_atom": 39}]}, "structure": {"cell": {"a": 3.033, "c": 15.149}, "sites": [["Ti", "1a", 0, 0, 0], ["Ti", "2g", 0, 0, 0.201], ["Ti", "2g", 0, 0, 0.3985], ["Mn", "2h", 0.5, 0.5, 0.1003], ["Mn", "2h", 0.5, 0.5, 0.2982], ["Ru", "1d", 0.5, 0.5, 0.5]], "relaxed_in": "r²SCAN", "starting_structure": "a calculated one from the Alexandria database"}, "ground_state": {"method": "r²SCAN", "program": "dft", "energy_above_hull_meV_per_atom": 2}, "notes_on_the_results": {"notes": ["By their coarse meshes of k-points, the list's energies can be several meV off.", "The polarisation is averaged over about 0.1 eV, and is negative since it favours the minority spin.", "The magnetic order is undecided, since the lowest states are too close to rank with confidence. One of them has opposed spins and no net moment, and the values are for another.", "No state is clearly lower than this one, of those found from 63 collinear starts. The list's distances and energies, per Mn, are from rougher runs with fewer k-points, on the structure relaxed from parallel spins. Some spins of a parallel start turned over by themselves, so there is no relaxed parallel state to compare with. The list leaves out further states, from +48 up."]}}